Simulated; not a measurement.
{"formula": "Ga0.65Sc0.35TaO4", "space_group": "P2/c", "property": "random alloy", "of": {"alloy": "Ga1-xScxTaO4", "x": 0.35}, "method": {"name": "r²SCAN on a special quasirandom cell of 120 atoms, at 0 K and without the entropy of mixing; the gap is HSE06's without spin–orbit coupling, self-consistent on one k-point, plus what a dense mesh adds in the end members, and with degenerate band edges averaged", "program": "The DFT code, and icet 4.0 for the arrangement", "known_error": "In our tests on 35 oxides of early transition metals to which it gave over 4 eV, HSE06's gap was always wider than the measured one, mostly an edge of absorption, by 1.0 eV on average; in 15 alloys, mostly of tetrahedral semiconductors, its bowing was 0.2 eV off on average."}, "notes": ["A point with no name holds a band edge of an end member, and in the alloy may lie on a valley's slope.", "The gap with spin–orbit coupling is HSE06's, less the 0.02 eV that the coupling takes from the end members' gaps in r²SCAN, in proportion.", "In our tests two codes' mixing energies differed by up to 1.3 meV per atom, which here would be 0.03 eV in the interaction parameter.", "The distances are means over each shared site's 6 nearest atoms.", "Coordinates of k are in the reciprocal axes of the conventional cell."], "values": {"band_gap_eV": 5.22, "band_gap_with_spin_orbit_eV": 5.2, "gap_type": "indirect", "valence_top_at": "Γ", "conduction_bottom_at": "near k = (0.12, 0.01, −0.45)", "least_direct_gap_eV": 5.5, "gaps_to_the_conduction_edge_at_other_points_eV": {"near k = (0.12, 0, 0.36)": 5.47, "zone-boundary point k = (0, 0.5, 0)": 5.72, "near k = (0.29, 0.49, 0.35)": 5.77, "near k = (0.05, 0.5, 0.34)": 5.78, "near k = (0.36, 0, −0.39)": 5.85}, "bowing_at_this_x_eV": 1.04, "end_members_gaps_in_this_structure_eV": {"GaTaO4": 5.17, "ScTaO4": 5.84}, "mixing_energy_meV_per_atom": 8.3, "interaction_parameter_eV_per_shared_site": 0.219, "formation_energy_eV_per_atom": -2.957, "density_g_per_cm3": 7.72, "volume_Å3_per_atom": 10.96, "volume_above_vegards_law_percent": 0.0, "mean_nearest_neighbour_distances_Å": {"Ga–O": 2.0, "Sc–O": 2.1}}, "structure": {"cell": {"a": 4.667, "b": 5.622, "c": 5.014, "beta": 89.79}, "sites": [[{"Ga": 0.65, "Sc": 0.35}, "2e", 0, 0.168, 0.25], ["Ta", "2f", 0.5, 0.6794, 0.25], ["O", "4g", 0.2314, 0.1148, 0.9155], ["O", "4g", 0.2759, 0.3886, 0.4251]], "relaxed_in": "r²SCAN", "starting_structure": "one between the relaxed GaTaO4 and ScTaO4, both begun in the structure of GaTaO4, which is a calculated one from the Materials Cloud three-dimensional crystals database, as copied in the data set Massive Atomic Diversity"}, "ground_state": {"method": "r²SCAN", "program": "dft", "energy_above_hull_meV_per_atom": 8}, "notes_on_the_results": {"notes": ["The bowing is of the gap from Γ to near k = (0.12, 0.01, −0.45), which is 5.17 eV in GaTaO4 and 5.98 in ScTaO4.", "The structure is the supercell's average, in GaTaO4's symmetry, and the atoms lie up to 0.13 Å from its sites. A learned potential took the relaxation's first steps, and DFT finished it.", "The formation energy is relative to α-Ga, hcp Sc (ferromagnetic in r²SCAN, unlike the real metal; the moments lower that metal by about 40 meV per Sc atom), bcc Ta and O₂ molecules."]}, "run_times": {"this_property": ["r²SCAN single point, 4 runs (12 atoms): from 3 s (48 k-points) to 36 s (300 k-points) on 4 vCPUs, summing to 74 s.", "r²SCAN relaxation (12 atoms, 72 k-points, 6 steps): 8 s on 4 vCPUs (AMD EPYC).", "r²SCAN single point with band energies (12 atoms, 72 k-points, bands at 163 k-points): 9 s on 16 vCPUs (AMD EPYC).", "r²SCAN single point with band energies, 2 runs (12 atoms, 72 k-points): 7 s (bands at 85 k-points) and 11 s (bands at 99 k-points) on 4 vCPUs (Intel Xeon).", "r²SCAN+SOC single point with band energies (12 atoms, 48 k-points, bands at 16 k-points): 6 s on 16 vCPUs (AMD EPYC).", "The learned potential PET-MAD, first guess at the structure, which DFT may not use (12 atoms): 15 s on 4 vCPUs (AMD EPYC).", "r²SCAN single point, 4 runs (12 atoms): from 9 s (80 k-points) to 14 s (300 k-points) on 4 vCPUs (Intel Xeon), summing to 44 s.", "r²SCAN relaxation, 3 runs (12 atoms): from 6 s (48 k-points, 2 steps) to 13 s (72 k-points, 6 steps) on 4 vCPUs (Intel Xeon), summing to 31 s.", "r²SCAN relaxation (120 atoms, 2×2×2 k-mesh, 5 steps): 1.8 min on 16 vCPUs (Intel Xeon).", "r²SCAN single point with band energies, 2 runs: 8 s (12 atoms, 72 k-points, bands at 147 k-points) and 58 s (120 atoms, 1 k-point, bands at 12 k-points) on 16 vCPUs (Intel Xeon).", "r²SCAN single point with band energies, 4 runs (12 atoms): from 6 s to 7 s (both of those: 10 k-points, bands at 9 k-points) on 4 vCPUs (Intel Xeon), summing to 27 s.", "The learned potential PET-MAD, relaxations of the shaken end members, with the choice of their supercell (120 atoms): 28 s on 4 vCPUs (Intel Xeon).", "HSE06 single point with band energies, 4 runs (12 atoms, bands at 9 k-points): from 8 s (48 k-points) to 13 s (10 k-points) on 16 vCPUs, summing to 46 s.", "icet and the learned potential PET-MAD, search for a special quasirandom structure, and its relaxation to start DFT from (120 atoms): 48 s on 4 vCPUs (Intel Xeon).", "r²SCAN+SOC single point with band energies, 2 runs (12 atoms, 10 k-points, bands at 9 k-points): 15 to 16 s each on 4 vCPUs (Intel Xeon).", "HSE06 single point with unfolded bands (120 atoms, 1 k-point, bands at 9 k-points): 72 min on 16 vCPUs (Intel Xeon).", "Together these used 21 vCPU-hours.", "Of these, the runs added for a random alloy's supercell (methods run: r²SCAN, a learned potential, HSE06, r²SCAN+SOC) used 21 vCPU-hours.", "A calculation may also rest on runs that weren't added for it.", "Its runs, timed or not, include those on its pure end members."]}}